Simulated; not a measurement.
{"formula": "C11H10MoNO4Pt", "space_group": "P-1", "property": "electric field gradients and quadrupole couplings", "method": {"name": "r²SCAN+rVV10", "program": "dft", "known_error": "In our tests on 74 crystals, 83 quadrupole couplings of various elements lay typically 10% from the measured ones, and within 25% four times in five, though small ones can be far off."}, "notes": ["The gradients are for atoms at rest. Vzz is the tensor's principal value of largest size. A coupling is the size of eQVzz/h, for the isotope's tabulated quadrupole moment Q (Stone, IAEA, INDC(NDS)-0833, 2021). A site's number counts its element's sites in the structure's order.", "Spin–orbit coupling is left out, which can move the gradients at and beside Pt. In our tests it moved some heavy elements' by next to nothing, and Bi's in Bi₂Se₃ by over half.", "Our tests had no ²H, and no ¹⁴N in a molecule. Where water or a CH₃, NH₃ or NH₄ group turns, a measured coupling is an average, and can be far smaller."], "caution": "Some of these results are doubtful; see the notes after them.", "structure": {"cell": {"a": 7.988, "b": 8.534, "c": 9.824, "alpha": 76.58, "beta": 68.18, "gamma": 74.18}, "sites": [["N", "2i", 0.1169, 0.0601, 0.0961], ["H", "2i", 0.0672, 0.8224, 0.186], ["H", "2i", 0.0444, 0.6071, 1.0052], ["H", "2i", 0.153, 0.9061, 0.2904], ["H", "2i", 0.2178, 0.0454, 0.7123], ["H", "2i", 0.2257, 0.2591, 0.9539], ["H", "2i", 0.3007, 0.8393, 0.1197], ["H", "2i", 0.3132, 0.1778, 0.1038], ["H", "2i", 0.3817, 0.0691, 0.9505], ["H", "2i", 0.407, 0.5548, 0.923], ["H", "2i", 0.5177, 0.8288, 0.74], ["Mo", "2i", 0.2692, 0.6879, 0.6663], ["Pt", "2i", 0.373, 0.5248, 0.4306], ["C", "2i", 0.0413, 0.7777, 0.6111], ["C", "2i", 0.0595, 0.8583, 0.8718], ["C", "2i", 0.1267, 0.6915, 0.9279], ["C", "2i", 0.1606, 0.8984, 0.1786], ["C", "2i", 0.2187, 0.9236, 0.7751], ["C", "2i", 0.2226, 0.465, 0.6713], ["C", "2i", 0.2672, 0.1469, 0.023], ["C", "2i", 0.2804, 0.4915, 0.2952], ["C", "2i", 0.3212, 0.6647, 0.8858], ["C", "2i", 0.3789, 0.8082, 0.7911], ["C", "2i", 0.397, 0.7859, 0.4604], ["O", "2i", 0.0907, 0.1661, 0.4194], ["O", "2i", 0.1693, 0.3417, 0.7132], ["O", "2i", 0.2248, 0.4672, 0.2107], ["O", "2i", 0.4636, 0.8699, 0.3524]], "relaxed_in": "r²SCAN+rVV10", "starting_structure": "a measured one from the Crystallography Open Database"}, "values": {"sites": {"N": {"Vzz_1e21_V_per_m2": -10.2, "asymmetry": 0.03, "Vzz_axis": "at 85° to its shortest bond (to C)", "isotope": "14N", "quadrupole_coupling_size_MHz": 5.03, "highest_NQR_line_MHz": 3.81}, "H1": {"Vzz_1e21_V_per_m2": 2.73, "asymmetry": 0.07, "isotope": "2H", "quadrupole_coupling_size_MHz": 0.189, "highest_NQR_line_MHz": 0.145}, "H2": {"Vzz_1e21_V_per_m2": 3.01, "asymmetry": 0.08, "isotope": "2H", "quadrupole_coupling_size_MHz": 0.208, "highest_NQR_line_MHz": 0.16}, "H3": {"Vzz_1e21_V_per_m2": 2.71, "asymmetry": 0.07, "isotope": "2H", "quadrupole_coupling_size_MHz": 0.187, "highest_NQR_line_MHz": 0.144}, "H4": {"Vzz_1e21_V_per_m2": 2.91, "asymmetry": 0.08, "isotope": "2H", "quadrupole_coupling_size_MHz": 0.201, "highest_NQR_line_MHz": 0.155}, "H5": {"Vzz_1e21_V_per_m2": 2.82, "asymmetry": 0.09, "isotope": "2H", "quadrupole_coupling_size_MHz": 0.195, "highest_NQR_line_MHz": 0.15}, "H6": {"Vzz_1e21_V_per_m2": 2.79, "asymmetry": 0.09, "isotope": "2H", "quadrupole_coupling_size_MHz": 0.193, "highest_NQR_line_MHz": 0.149}, "H7": {"Vzz_1e21_V_per_m2": 2.69, "asymmetry": 0.07, "isotope": "2H", "quadrupole_coupling_size_MHz": 0.186, "highest_NQR_line_MHz": 0.143}, "H8": {"Vzz_1e21_V_per_m2": 2.75, "asymmetry": 0.08, "isotope": "2H", "quadrupole_coupling_size_MHz": 0.19, "highest_NQR_line_MHz": 0.146}, "H9": {"Vzz_1e21_V_per_m2": 3.02, "asymmetry": 0.06, "isotope": "2H", "quadrupole_coupling_size_MHz": 0.209, "highest_NQR_line_MHz": 0.16}, "H10": {"Vzz_1e21_V_per_m2": 2.95, "asymmetry": 0.06, "isotope": "2H", "quadrupole_coupling_size_MHz": 0.204, "highest_NQR_line_MHz": 0.156}, "Mo": {"Vzz_1e21_V_per_m2": -10.4, "asymmetry": 0.97, "isotope": "95Mo", "quadrupole_coupling_size_MHz": 5.52, "highest_NQR_line_MHz": 1.47}, "Pt": {"Vzz_1e21_V_per_m2": null}, "C1": {"Vzz_1e21_V_per_m2": -6.51, "asymmetry": 0.18}, "C2": {"Vzz_1e21_V_per_m2": 3.12, "asymmetry": 0.56}, "C3": {"Vzz_1e21_V_per_m2": 1.48, "asymmetry": 0.61}, "C4": {"Vzz_1e21_V_per_m2": 3.14, "asymmetry": 0.13}, "C5": {"Vzz_1e21_V_per_m2": 1.73, "asymmetry": 0.75}, "C6": {"Vzz_1e21_V_per_m2": -5.54, "asymmetry": 0.24}, "C7": {"Vzz_1e21_V_per_m2": 3.07, "asymmetry": 0.13}, "C8": {"Vzz_1e21_V_per_m2": -5.96, "asymmetry": 0.18}, "C9": {"Vzz_1e21_V_per_m2": 2.39, "asymmetry": 0.25}, "C10": {"Vzz_1e21_V_per_m2": 2.24, "asymmetry": 0.4}, "C11": {"Vzz_1e21_V_per_m2": -5.84, "asymmetry": 0.13}, "O1": {"Vzz_1e21_V_per_m2": 2.14, "asymmetry": 0.1, "isotope": "17O", "quadrupole_coupling_size_MHz": 1.32, "highest_NQR_line_MHz": 0.397}, "O2": {"Vzz_1e21_V_per_m2": -2.12, "asymmetry": 0.45, "isotope": "17O", "quadrupole_coupling_size_MHz": 1.31, "highest_NQR_line_MHz": 0.38}, "O3": {"Vzz_1e21_V_per_m2": 1.78, "asymmetry": 0.6, "isotope": "17O", "quadrupole_coupling_size_MHz": 1.1, "highest_NQR_line_MHz": 0.311}, "O4": {"Vzz_1e21_V_per_m2": -1.42, "asymmetry": 0.4, "isotope": "17O", "quadrupole_coupling_size_MHz": 0.879, "highest_NQR_line_MHz": 0.256}}}, "ground_state": {"method": "r²SCAN+rVV10", "program": "dft", "energy_above_hull_meV_per_atom": 295, "magnetic_order": "none"}, "notes_on_the_results": {"notes": ["In 10²¹ V/m², Vzz comes out as −48.4 (asymmetry 0.88) at Pt. That isn't given as a value, since it's what is left of large parts that cancel, on which our codes have disagreed.", "By Löwdin's projections, N's p orbital along the axis of Vzz holds 1.61 electrons, and the two across it 1.16 each on average. These counts move charge from anions to cations, so they compare only between sites with like neighbours, and to about 0.03 electron. In our tests such counts followed large changes of a gradient, but not always those of about 10%.", "Where the asymmetry is near 1, Vzz's sign and axis say little.", "The remaining notes are on the crystal's structure and ground state.", "In our tests on crystals of molecules, so narrow a gap in r²SCAN+rVV10 was typically 25 to 40% narrower than HSE06's."]}, "run_times": {"this_property": ["r²SCAN+rVV10 single point with electric field gradients (56 atoms, 80 k-points): 55 s on 16 vCPUs (Intel Xeon).", "r²SCAN+rVV10 single point (56 atoms, 80 k-points): 52 s on 16 vCPUs (Intel Xeon).", "Together these used 29 vCPU-minutes."]}}